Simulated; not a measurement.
{"formula": "Ba3Al2Ge4", "space_group": "C2/m", "property": "optical response and colour of a metal", "method": {"name": "r²SCAN", "program": "dft", "known_error": "In our tests on 21 metals, its reflectance near 633 nm missed the measured one by 4 percentage points in the median, but by 19 to 28 in copper, TiN and AuAl₂, and in an earlier test by 38 in VN."}, "notes": ["The spectrum is that of independent particles, without local fields or spin–orbit coupling. The free electrons' damping isn't calculated, but taken as 0.1 eV. The transitions between bands are smeared by 0.1 eV, and their lifetimes, which would smooth peaks and dips, are left out.", "A reflectance is a flat surface's at normal incidence, and the colour is that of its mirror reflection in daylight. They and ε are means over polarisations. The film is free-standing and has that mean ε, and the sunlight is AM1.5G. The sphere is far smaller than the wavelength, and a value for a range is a mean over photon energy."], "caution": "The crystal's structure or ground state is in some doubt; see the notes after the results.", "values": {"unscreened_plasma_energy_of_free_electrons_eV": null, "polarisation_of_plasmon_and_onset": "none, as they are those of the mean ε", "lowest_plasmon_eV": null, "interband_onset_eV": null, "reflectance_percent": {"450 nm": 49, "550 nm": 48, "633 nm": 47, "650 nm": 47}, "permittivity_at_633_nm": {"ε1": 13, "ε2": 17}, "interband_ε2": {"0.5 eV": 8.2, "0.75 eV": 8.2, "1 eV": 11, "1.25 eV": 16, "1.5 eV": 18, "2 eV": 18, "3 eV": 19, "5 eV": 7.4}, "colour_CIELAB": {"L*": 75, "a*": -1, "b*": -1, "C*": 1}, "sunlight_absorbed_by_an_opaque_piece_percent": 52, "daylight_through_a_10_nm_film_percent": 22, "width_of_hyperbolic_range_eV": 0.0, "absorption_of_a_small_sphere_in_water_um2_per_um3": {"400 to 700 nm": 9.6, "700 to 1350 nm": 2.8}, "mean_interband_ε2_from_800_to_2500_nm": 12}, "structure": {"cell": {"a": 13.232, "b": 4.319, "c": 9.067, "beta": 109.56}, "sites": [["Ba", "2a", 0, 0, 0], ["Ba", "4i", 0.3984, 0, 0.3198], ["Al", "4i", 0.2932, 0, 0.6532], ["Ge", "4i", 0.12, 0, 0.3953], ["Ge", "4i", 0.2849, 0, 0.9447]], "relaxed_in": "r²SCAN", "starting_structure": "a calculated one from the Alexandria database"}, "ground_state": {"method": "r²SCAN", "program": "dft", "energy_above_hull_meV_per_atom": 0, "magnetic_order": "none"}, "notes_on_the_results": {"notes": ["In this method it is a semimetal, whose few free carriers depend on how the Fermi level is smeared. Their plasma energy comes out about 0.6 eV (0.7 along b, 0.7 at 14° from a and 0.5 at 33° from c), which is too rough to count as a value, and the plasmon gets none either.", "Up to 8 eV, the mean ε₂ of the transitions between bands has a local peak of 20 at 2.4 eV. It is already over 1 at 0.3 eV, the lowest energy that is looked at, so no onset is given.", "At 633 nm, depending on the polarisation, the reflectance runs from 41 to 50%, a contrast of 8 points by the unrounded values.", "The absorption of a small sphere of it in water has no strong, clear peak between 0.5 and 5 eV, but rises to 73 μm² per μm³ by 5 eV. The sphere's plasmon needs ε₁ near −3.5 and a small ε₂.", "From 2.79 eV to 3.72 eV, ε₁ is negative for one polarisation and positive for another. But to count as hyperbolic it has to be larger in size than ε₂ in both, and no such range is 0.05 eV wide. Within that stretch it comes nearest at 3.32 eV, where ε is −5.6 + 18i along b and 5.7 + 18i at 31° from a.", "The remaining notes are on the crystal's structure and ground state.", "The ground state's bands, in r²SCAN, touch or overlap only slightly, and that functional can close a real gap."]}, "run_times": {"this_property": ["r²SCAN single point with independent-particle optics (9 atoms, 240 k-points, 82 empty bands, k·p interpolation between the k-points): 58 min on 4 vCPUs (AMD EPYC)."]}}